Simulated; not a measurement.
{"formula": "Cs2TiTeS2", "space_group": "Cmcm", "property": "spin–orbit splittings at the band edges", "method": {"name": "r²SCAN with spin–orbit coupling", "program": "dft", "known_error": "In our tests on 11 semiconductors with no atom heavier than tellurium, r²SCAN's split-off energies were typically 5% under the measured ones (in Carrier and Wei, arXiv:cond-mat/0403409), while its gaps are usually too narrow, and its spin splittings have had only one test against measurement (Sakano et al., arXiv:1205.3005)."}, "notes": ["The bands, and so the gap, were made self-consistent with spin–orbit coupling, with no atom moved.", "The crystal has an inversion, which with time reversal keeps every level twofold, so no band's spins are split.", "The remaining notes are on the crystal's structure and ground state.", "The gap in r²SCAN+rVV10 is typically 20 to 30% too narrow, by our tests."], "values": {"r²SCAN_gap_without_the_coupling_eV": 1.25, "r²SCAN_gap_with_the_coupling_eV": 1.22, "valence_top_at": "Γ", "conduction_bottom_at": "Γ", "valence_spin_splitting_meV": 0, "valence_spin_splitting_coefficient_α_eV_Å": 0, "conduction_spin_splitting_meV": 0, "conduction_spin_splitting_coefficient_α_eV_Å": 0}, "structure": {"cell": {"a": 12.417, "b": 9.73, "c": 6.61}, "sites": [["Cs", "8g", 0.1665, 0.1804, 0.25], ["Ti", "4c", 0, 0.5656, 0.25], ["Te", "4c", 0, 0.8337, 0.25], ["S", "8e", 0.3708, 0, 0]], "relaxed_in": "r²SCAN+rVV10", "starting_structure": "a calculated one, made by putting other elements into a structure from the Materials Project or the Crystallography Open Database and relaxing it with the learned potential PET-OMat"}, "ground_state": {"method": "r²SCAN+rVV10", "program": "dft", "energy_above_hull_meV_per_atom": 0, "magnetic_order": "none"}, "notes_on_the_results": {"notes": ["Without the coupling, neither edge is a threefold level that lies clear of the other bands, so no split-off energy is given."]}, "run_times": {"this_property": ["r²SCAN single point, 2 runs (12 atoms): 10 s (24 k-points) and 23 s (90 k-points) on 4 vCPUs (Intel Xeon).", "r²SCAN single point with band energies (12 atoms, 24 k-points, bands at 52 k-points): 5 s on 16 vCPUs (AMD EPYC).", "r²SCAN single point with band energies (12 atoms, 24 k-points, bands at 8 k-points): 11 s on 4 vCPUs (Intel Xeon).", "r²SCAN+SOC single point with band energies (12 atoms, 24 k-points, with a search for the band edges over many further k-points): 9 s on 16 vCPUs (AMD EPYC).", "Together these used 6.7 vCPU-minutes."]}}